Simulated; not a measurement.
{"series": "Responses to fields and strains: AlN with n Zn on cation sites and n Zr on cation sites, in a cell of 48 formula units, stress-free", "what_changes": "the number n", "about": "These values are gathered from the members' own records, and the series may have further members that aren't given here. A pair of members is compared in the methods that have both. The methods disagree on it if two put it in opposite orders, each by more than any stated margin, and it's otherwise too close to tell if one is within that margin. Signs are counted likewise. A percentage is null where the mean size is within the margin. Agreement between methods doesn't show that they're right.", "quantities": [{"quantity": "the wurtzite phase's static permittivity along c", "methods_and_checks": ["DFT, for one domain at 0 K, from structures that the learned potential PET-MAD proposed. Each functional has its own relaxations. Against measurements, the static permittivity of stress-free cells in r²SCAN+rVV10 had errors of −35 to +15% (9 values) in AlN and its alloys."], "members": [{"member": "n = 0 (Al48N48)", "r²SCAN+rVV10": 9.15, "r²SCAN": 9.17, "PBEsol": 9.79, "LDA": 9.53, "HSE06": 9.15}, {"member": "n = 2 (Al44Zn2Zr2N48)", "r²SCAN+rVV10": 10.06, "r²SCAN": 10.08, "PBEsol": 10.76, "LDA": 10.48, "HSE06": 10.05}, {"member": "n = 4 (Al40Zn4Zr4N48)", "r²SCAN+rVV10": 11.69, "r²SCAN": 11.76, "PBEsol": 12.59, "LDA": 12.23, "HSE06": 11.68}, {"member": "n = 6 (Al36Zn6Zr6N48)", "r²SCAN+rVV10": 13.84, "r²SCAN": 14.0, "PBEsol": 15.05, "LDA": 14.67, "HSE06": 13.87}, {"member": "n = 8 (Al32Zn8Zr8N48)", "r²SCAN+rVV10": 13.79, "r²SCAN": 13.9, "PBEsol": 14.91, "LDA": 14.53, "HSE06": 13.75}, {"member": "n = 12 (Al24Zn12Zr12N48)", "r²SCAN+rVV10": 18.14, "r²SCAN": 18.51, "PBEsol": 19.66, "LDA": 18.84, "HSE06": 18.16}], "agreement": {"margin": 0.05, "all methods": {"on_each_member's_sign": {"agree": 6, "disagree": 0}, "on_each_pair's_order": {"agree": 14, "disagree": 0, "too_close_to_tell": 1}}, "r²SCAN against r²SCAN+rVV10": {"on_each_member's_sign": {"agree": 6, "disagree": 0}, "on_each_pair's_order": {"agree": 14, "disagree": 0, "too_close_to_tell": 1}, "mean_difference": 0.125, "mean_absolute_difference_as_percent_of_the_mean_size": 1.0, "mean_absolute_difference_in_changes_between_members_as_percent_of_their_mean_size": 3.8}, "PBEsol against r²SCAN+rVV10": {"on_each_member's_sign": {"agree": 6, "disagree": 0}, "on_each_pair's_order": {"agree": 14, "disagree": 0, "too_close_to_tell": 1}, "mean_difference": 1.01, "mean_absolute_difference_as_percent_of_the_mean_size": 7.9, "mean_absolute_difference_in_changes_between_members_as_percent_of_their_mean_size": 10.5}, "LDA against r²SCAN+rVV10": {"on_each_member's_sign": {"agree": 6, "disagree": 0}, "on_each_pair's_order": {"agree": 14, "disagree": 0, "too_close_to_tell": 1}, "mean_difference": 0.602, "mean_absolute_difference_as_percent_of_the_mean_size": 4.7, "mean_absolute_difference_in_changes_between_members_as_percent_of_their_mean_size": 5.8}, "HSE06 against r²SCAN+rVV10": {"on_each_member's_sign": {"agree": 6, "disagree": 0}, "on_each_pair's_order": {"agree": 14, "disagree": 0, "too_close_to_tell": 1}, "mean_difference": -0.00167, "mean_absolute_difference_as_percent_of_the_mean_size": 0.1, "mean_absolute_difference_in_changes_between_members_as_percent_of_their_mean_size": 0.8}}}, {"quantity": "the wurtzite phase's e33, in C/m²", "methods_and_checks": ["DFT, for one domain at 0 K, from structures that the learned potential PET-MAD proposed. Each functional has its own relaxations. Against measurements, the constants e of stress-free cells in r²SCAN+rVV10 had errors of −13 to +24% (14 values) in AlN and its alloys."], "members": [{"member": "n = 0 (Al48N48)", "r²SCAN+rVV10": 1.51, "r²SCAN": 1.46, "PBEsol": 1.59, "LDA": 1.64, "HSE06": 1.53}, {"member": "n = 2 (Al44Zn2Zr2N48)", "r²SCAN+rVV10": 1.65, "r²SCAN": 1.6, "PBEsol": 1.73, "LDA": 1.8, "HSE06": 1.68}, {"member": "n = 4 (Al40Zn4Zr4N48)", "r²SCAN+rVV10": 1.76, "r²SCAN": 1.69, "PBEsol": 1.86, "LDA": 1.94, "HSE06": 1.77}, {"member": "n = 6 (Al36Zn6Zr6N48)", "r²SCAN+rVV10": 2.17, "r²SCAN": 2.08, "PBEsol": 2.3, "LDA": 2.41, "HSE06": 2.16}, {"member": "n = 8 (Al32Zn8Zr8N48)", "r²SCAN+rVV10": 2.09, "r²SCAN": 2.01, "PBEsol": 2.22, "LDA": 2.32, "HSE06": 2.1}, {"member": "n = 12 (Al24Zn12Zr12N48)", "r²SCAN+rVV10": 2.74, "r²SCAN": 2.66, "PBEsol": 2.88, "LDA": 2.92, "HSE06": 2.75}], "agreement": {"margin": 0.015, "all methods": {"on_each_member's_sign": {"agree": 6, "disagree": 0}, "on_each_pair's_order": {"agree": 15, "disagree": 0}}, "r²SCAN against r²SCAN+rVV10": {"on_each_member's_sign": {"agree": 6, "disagree": 0}, "on_each_pair's_order": {"agree": 15, "disagree": 0}, "mean_difference": -0.07, "mean_absolute_difference_as_percent_of_the_mean_size": 3.5, "mean_absolute_difference_in_changes_between_members_as_percent_of_their_mean_size": 3.7}, "PBEsol against r²SCAN+rVV10": {"on_each_member's_sign": {"agree": 6, "disagree": 0}, "on_each_pair's_order": {"agree": 15, "disagree": 0}, "mean_difference": 0.11, "mean_absolute_difference_as_percent_of_the_mean_size": 5.5, "mean_absolute_difference_in_changes_between_members_as_percent_of_their_mean_size": 6.0}, "LDA against r²SCAN+rVV10": {"on_each_member's_sign": {"agree": 6, "disagree": 0}, "on_each_pair's_order": {"agree": 15, "disagree": 0}, "mean_difference": 0.185, "mean_absolute_difference_as_percent_of_the_mean_size": 9.3, "mean_absolute_difference_in_changes_between_members_as_percent_of_their_mean_size": 9.8}, "HSE06 against r²SCAN+rVV10": {"on_each_member's_sign": {"agree": 6, "disagree": 0}, "on_each_pair's_order": {"agree": 15, "disagree": 0}, "mean_difference": 0.0117, "mean_absolute_difference_as_percent_of_the_mean_size": 0.8, "mean_absolute_difference_in_changes_between_members_as_percent_of_their_mean_size": 2.9}}}, {"quantity": "the wurtzite phase's d33 with its plane clamped, in pm/V", "methods_and_checks": ["DFT, for one domain at 0 K, from structures that the learned potential PET-MAD proposed. Each functional has its own relaxations. Against measurements, the constants d of stress-free cells in r²SCAN+rVV10 had errors of −22 to +28% (9 values) in AlN and its alloys."], "members": [{"member": "n = 0 (Al48N48)", "r²SCAN+rVV10": 3.92, "r²SCAN": 3.81, "PBEsol": 4.48, "LDA": 4.43, "HSE06": 4.02}, {"member": "n = 2 (Al44Zn2Zr2N48)", "r²SCAN+rVV10": 4.7, "r²SCAN": 4.56, "PBEsol": 5.36, "LDA": 5.34, "HSE06": 4.85}, {"member": "n = 4 (Al40Zn4Zr4N48)", "r²SCAN+rVV10": 5.46, "r²SCAN": 5.26, "PBEsol": 6.29, "LDA": 6.27, "HSE06": 5.58}, {"member": "n = 6 (Al36Zn6Zr6N48)", "r²SCAN+rVV10": 7.87, "r²SCAN": 7.56, "PBEsol": 9.16, "LDA": 9.11, "HSE06": 8.01}, {"member": "n = 8 (Al32Zn8Zr8N48)", "r²SCAN+rVV10": 7.85, "r²SCAN": 7.55, "PBEsol": 9.18, "LDA": 9.16, "HSE06": 8.11}, {"member": "n = 12 (Al24Zn12Zr12N48)", "r²SCAN+rVV10": 13.12, "r²SCAN": 12.92, "PBEsol": 15.07, "LDA": 14.05, "HSE06": 13.92}], "agreement": {"margin": 0.05, "all methods": {"on_each_member's_sign": {"agree": 6, "disagree": 0}, "on_each_pair's_order": {"agree": 14, "disagree": 0, "too_close_to_tell": 1}}, "r²SCAN against r²SCAN+rVV10": {"on_each_member's_sign": {"agree": 6, "disagree": 0}, "on_each_pair's_order": {"agree": 14, "disagree": 0, "too_close_to_tell": 1}, "mean_difference": -0.21, "mean_absolute_difference_as_percent_of_the_mean_size": 2.9, "mean_absolute_difference_in_changes_between_members_as_percent_of_their_mean_size": 2.6}, "PBEsol against r²SCAN+rVV10": {"on_each_member's_sign": {"agree": 6, "disagree": 0}, "on_each_pair's_order": {"agree": 14, "disagree": 0, "too_close_to_tell": 1}, "mean_difference": 1.1, "mean_absolute_difference_as_percent_of_the_mean_size": 15.4, "mean_absolute_difference_in_changes_between_members_as_percent_of_their_mean_size": 16.3}, "LDA against r²SCAN+rVV10": {"on_each_member's_sign": {"agree": 6, "disagree": 0}, "on_each_pair's_order": {"agree": 14, "disagree": 0, "too_close_to_tell": 1}, "mean_difference": 0.907, "mean_absolute_difference_as_percent_of_the_mean_size": 12.7, "mean_absolute_difference_in_changes_between_members_as_percent_of_their_mean_size": 10.2}, "HSE06 against r²SCAN+rVV10": {"on_each_member's_sign": {"agree": 6, "disagree": 0}, "on_each_pair's_order": {"agree": 14, "disagree": 0, "too_close_to_tell": 1}, "mean_difference": 0.262, "mean_absolute_difference_as_percent_of_the_mean_size": 3.7, "mean_absolute_difference_in_changes_between_members_as_percent_of_their_mean_size": 6.8}}}, {"quantity": "the wurtzite phase's thickness coupling kt², in %", "methods_and_checks": ["DFT, for one domain at 0 K, from structures that the learned potential PET-MAD proposed. Each functional has its own relaxations. Against measurements, the coupling of stress-free cells in r²SCAN+rVV10 had errors of −4 to +94% (7 values) in AlN and its alloys."], "members": [{"member": "n = 0 (Al48N48)", "r²SCAN+rVV10": 6.8, "r²SCAN": 6.4, "PBEsol": 7.6, "LDA": 7.9, "HSE06": 7.1}, {"member": "n = 2 (Al44Zn2Zr2N48)", "r²SCAN+rVV10": 8.0, "r²SCAN": 7.5, "PBEsol": 8.9, "LDA": 9.4, "HSE06": 8.4}, {"member": "n = 4 (Al40Zn4Zr4N48)", "r²SCAN+rVV10": 8.5, "r²SCAN": 7.9, "PBEsol": 9.5, "LDA": 10.1, "HSE06": 8.7}, {"member": "n = 6 (Al36Zn6Zr6N48)", "r²SCAN+rVV10": 12.2, "r²SCAN": 11.3, "PBEsol": 13.6, "LDA": 14.4, "HSE06": 12.3}, {"member": "n = 8 (Al32Zn8Zr8N48)", "r²SCAN+rVV10": 11.8, "r²SCAN": 11.0, "PBEsol": 13.4, "LDA": 14.2, "HSE06": 12.3}, {"member": "n = 12 (Al24Zn12Zr12N48)", "r²SCAN+rVV10": 18.3, "r²SCAN": 17.4, "PBEsol": 19.9, "LDA": 19.7, "HSE06": 19.2}], "agreement": {"margin": 0.15, "all methods": {"on_each_member's_sign": {"agree": 6, "disagree": 0}, "on_each_pair's_order": {"agree": 14, "disagree": 0, "too_close_to_tell": 1}}, "r²SCAN against r²SCAN+rVV10": {"on_each_member's_sign": {"agree": 6, "disagree": 0}, "on_each_pair's_order": {"agree": 15, "disagree": 0}, "mean_difference": -0.683, "mean_absolute_difference_as_percent_of_the_mean_size": 6.3, "mean_absolute_difference_in_changes_between_members_as_percent_of_their_mean_size": 5.3}, "PBEsol against r²SCAN+rVV10": {"on_each_member's_sign": {"agree": 6, "disagree": 0}, "on_each_pair's_order": {"agree": 15, "disagree": 0}, "mean_difference": 1.22, "mean_absolute_difference_as_percent_of_the_mean_size": 11.1, "mean_absolute_difference_in_changes_between_members_as_percent_of_their_mean_size": 8.9}, "LDA against r²SCAN+rVV10": {"on_each_member's_sign": {"agree": 6, "disagree": 0}, "on_each_pair's_order": {"agree": 15, "disagree": 0}, "mean_difference": 1.68, "mean_absolute_difference_as_percent_of_the_mean_size": 15.4, "mean_absolute_difference_in_changes_between_members_as_percent_of_their_mean_size": 12.4}, "HSE06 against r²SCAN+rVV10": {"on_each_member's_sign": {"agree": 6, "disagree": 0}, "on_each_pair's_order": {"agree": 14, "disagree": 0, "too_close_to_tell": 1}, "mean_difference": 0.4, "mean_absolute_difference_as_percent_of_the_mean_size": 3.7, "mean_absolute_difference_in_changes_between_members_as_percent_of_their_mean_size": 6.8}}}, {"quantity": "the wurtzite phase's C33, in GPa", "methods_and_checks": ["DFT, for one domain at 0 K, from structures that the learned potential PET-MAD proposed. Each functional has its own relaxations. Against measurements, the stiffness of stress-free cells in r²SCAN+rVV10 had errors of −16 to +14% (19 values) in AlN and its alloys."], "members": [{"member": "n = 0 (Al48N48)", "r²SCAN+rVV10": 384.0, "r²SCAN": 384.0, "PBEsol": 354.0, "LDA": 371.0, "HSE06": 381.0}, {"member": "n = 2 (Al44Zn2Zr2N48)", "r²SCAN+rVV10": 351.0, "r²SCAN": 351.0, "PBEsol": 323.0, "LDA": 338.0, "HSE06": 347.0}, {"member": "n = 4 (Al40Zn4Zr4N48)", "r²SCAN+rVV10": 323.0, "r²SCAN": 322.0, "PBEsol": 296.0, "LDA": 310.0, "HSE06": 318.0}, {"member": "n = 6 (Al36Zn6Zr6N48)", "r²SCAN+rVV10": 276.0, "r²SCAN": 276.0, "PBEsol": 251.0, "LDA": 264.0, "HSE06": 269.0}, {"member": "n = 8 (Al32Zn8Zr8N48)", "r²SCAN+rVV10": 266.0, "r²SCAN": 266.0, "PBEsol": 242.0, "LDA": 254.0, "HSE06": 259.0}, {"member": "n = 12 (Al24Zn12Zr12N48)", "r²SCAN+rVV10": 209.0, "r²SCAN": 206.0, "PBEsol": 191.0, "LDA": 208.0, "HSE06": 198.0}], "agreement": {"margin": 1.5, "all methods": {"on_each_member's_sign": {"agree": 6, "disagree": 0}, "on_each_pair's_order": {"agree": 15, "disagree": 0}}, "r²SCAN against r²SCAN+rVV10": {"on_each_member's_sign": {"agree": 6, "disagree": 0}, "on_each_pair's_order": {"agree": 15, "disagree": 0}, "mean_difference": -0.667, "mean_absolute_difference_as_percent_of_the_mean_size": 0.2, "mean_absolute_difference_in_changes_between_members_as_percent_of_their_mean_size": 1.5}, "PBEsol against r²SCAN+rVV10": {"on_each_member's_sign": {"agree": 6, "disagree": 0}, "on_each_pair's_order": {"agree": 15, "disagree": 0}, "mean_difference": -25.3, "mean_absolute_difference_as_percent_of_the_mean_size": 8.4, "mean_absolute_difference_in_changes_between_members_as_percent_of_their_mean_size": 6.3}, "LDA against r²SCAN+rVV10": {"on_each_member's_sign": {"agree": 6, "disagree": 0}, "on_each_pair's_order": {"agree": 15, "disagree": 0}, "mean_difference": -10.7, "mean_absolute_difference_as_percent_of_the_mean_size": 3.5, "mean_absolute_difference_in_changes_between_members_as_percent_of_their_mean_size": 5.4}, "HSE06 against r²SCAN+rVV10": {"on_each_member's_sign": {"agree": 6, "disagree": 0}, "on_each_pair's_order": {"agree": 15, "disagree": 0}, "mean_difference": -6.17, "mean_absolute_difference_as_percent_of_the_mean_size": 2.0, "mean_absolute_difference_in_changes_between_members_as_percent_of_their_mean_size": 4.3}}}]}